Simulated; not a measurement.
{"formula": "Cu2ZnSiSe4", "space_group": "I-4", "property": "piezoelectric response", "method": {"name": "r²SCAN, from the Berry phases and stresses of strained cells, the Born charges and the vibrations at Γ, at 0 K", "program": "dft", "known_error": "In our tests of r²SCAN on three crystals like wurtzite, d₃₃ was 2 to 20% from the measured one, and a soft crystal's coefficients, or those whose electrons' and atoms' parts largely cancel, can be much further off."}, "notes": ["The coefficients are the independent ones of one domain, in Voigt's notation, with x along a and y in the plane of a and b. e is for a held strain, and d for a free crystal. Both change sign in the inverted crystal.", "The remaining notes are on the crystal's structure and ground state.", "r²SCAN puts Cu's and Ag's filled d levels too high, so such a compound's gap is typically 0.6 to 1.1 eV too narrow, and can close."], "caution": "Some of these results are doubtful; see the notes after them.", "structure": {"cell": {"a": 5.56, "c": 10.938}, "sites": [["Cu", "2a", 0, 0, 0], ["Cu", "2c", 0, 0.5, 0.25], ["Zn", "2b", 0, 0, 0.5], ["Si", "2d", 0, 0.5, 0.75], ["Se", "8g", 0.2368, 0.2553, 0.8709]], "relaxed_in": "r²SCAN", "starting_structure": "a calculated one from the Materials Project"}, "values": {"largest_longitudinal_e_C_per_m2": 0.05, "largest_longitudinal_d_pC_per_N": 0.6, "largest_shear_d_pC_per_N": 1.4, "size_of_hydrostatic_d_pC_per_N": 0.0, "largest_longitudinal_g_mV_m_per_N": 6.7, "largest_thickness_coupling_k2_percent": 0.0, "largest_shear_thickness_coupling_k2_percent": 0.1, "largest_clamped_film_e31f_C_per_m2": 0.07, "largest_harvesting_figure_GPa": 0.05, "e_C_per_m2": {"e14": -0.06, "e15": 0.0, "e31": -0.03, "e36": -0.01}, "d_pC_per_N": {"d14": -1.4, "d15": 0.0, "d31": -0.7, "d36": -0.2}, "elastic_constants_GPa": {"C11": 98.5, "C12": 56.0, "C13": 59.1, "C33": 98.1, "C44": 43.0, "C66": 42.8, "C16": -0.6}}, "ground_state": {"method": "r²SCAN", "program": "dft", "energy_above_hull_meV_per_atom": 0, "magnetic_order": "none"}, "notes_on_the_results": {"notes": ["The longitudinal e is largest in size along (x, y, z) = (0.63, 0.51, 0.58), at −0.05 C/m². Of that, +0.70 comes from the electrons with the atoms held, and −0.75 from the atoms' shifts.", "A plate's most nearly longitudinal thickness vibration has a coupling k² of under 0.1%, however the plate is cut. A shear thickness vibration's k² is up to 0.1%, with the normal along (x, y, z) = (0.71, 0.71, 0.00). Its motion is along (x, y, z) = (0.00, 0.00, 1.00), with an e of 0.06 C/m² in size and a stiffness at zero field of 43.0 GPa. The static permittivity along that normal is 10.4.", "In a film that its substrate holds in the plane, the transverse coefficient e₃₁,f, which is the charge on its faces for a stretch in the plane, is up to 0.07 C/m² in size, with the film's normal along (x, y, z) = (0.68, 0.41, 0.61). With that normal, e₃₁,f is +0.07 C/m² for a stretch along (x, y, z) = (0.11, 0.76, −0.64), against +0.01 for one across that. Of the +0.07, −0.52 comes from the electrons with the atoms held, and +0.59 from the atoms' shifts. The harvesting figure e₃₁,f²/ε is under 0.1 GPa.", "In size, the largest longitudinal d is 0.6 pC/N, along (x, y, z) = (0.68, 0.45, 0.58). The largest voltage coefficient g of a plate with electrodes on its faces, which is d over the free crystal's permittivity, both along its normal, is 6.7 mV m/N, along (x, y, z) = (0.69, 0.45, 0.57). The largest shear coefficient of any cut is 1.4 pC/N in size, with the field along c, and the shear in the plane normal to the field. The crystal isn't polar, so an equal pressure on all sides gives no polarisation.", "No total e here reaches 0.1 C/m², and two programs' values can differ by 0.02 C/m², so e and the figures that follow from it are rough."]}, "run_times": {"this_property": ["r²SCAN DFPT Γ-point phonons, permittivity and Born charges with their ground state (8 atoms, 128 k-points, 432-point k-mesh for the density and further k-points of its own for the field's response): 71 s on 16 vCPUs (AMD EPYC).", "r²SCAN single point with Berry-phase polarisation, 5 runs (8 atoms, 6×6×6 k-mesh): 44 s to 1.8 min each on 4 vCPUs (AMD EPYC), summing to 6.1 min.", "Together these used 43 vCPU-minutes."]}}